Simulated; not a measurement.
{"formula": "Hf2ZrP", "space_group": "Cmcm", "property": "plasma frequency and Fermi velocity", "method": {"name": "r²SCAN", "program": "The DFT code and BoltzTraP2 26.3.1", "known_error": "In our tests on 28 metals, its plasma frequencies missed the measured ones by 13% in the median and were mostly too high, most of all in the magnets Fe and FeSn, at 1.7 and 2.6 times the measured."}, "notes": ["BoltzTraP2 interpolated the bands from 238 irreducible k-points. The sums over the Fermi surface are at 300 K, without spin–orbit coupling. The plasma frequency is Drude's, unscreened. All electrons are taken to have one mean free path λ, which isn't calculated. Correlations that make electrons heavier are left out."], "values": {"plasma_frequency_eV": 3.24, "rms_fermi_velocity_1e5_m_per_s": 3.56, "resistivity_times_mean_free_path_1e-16_ohm_m2": 18.4, "lowest_plasma_frequency_eV": 2.27, "highest_plasma_frequency_eV": 4.36, "resistivity_times_mean_free_path_along_best_axis_1e-16_ohm_m2": 10.8, "resistivity_times_mean_free_path_along_worst_axis_1e-16_ohm_m2": 32.9}, "structure": {"cell": {"a": 3.595, "b": 10.386, "c": 8.307}, "sites": [["Hf", "8f", 0, 0.1386, 0.0437], ["Zr", "4c", 0, 0.4389, 0.25], ["P", "4c", 0, 0.7307, 0.25]], "relaxed_in": "r²SCAN", "starting_structure": "a calculated one from the Alexandria database"}, "ground_state": {"method": "r²SCAN", "program": "dft", "energy_above_hull_meV_per_atom": 2, "magnetic_order": "none"}, "notes_on_the_results": {"notes": ["The plasma frequency is 4.36 eV along a, 2.70 along c and 2.27 along b, with a root mean square of 3.24. On their own k-mesh, these sums have 0.61 states per eV and atom at the Fermi level.", "The resistivity times λ is 10.8 × 10⁻¹⁶ Ω m² along a, 24.9 along c and 32.9 along b, with a harmonic mean of 18.4."]}, "run_times": {"this_property": ["r²SCAN single point with band energies (8 atoms, 288 k-points, bands at 120 k-points): 28 s on 4 vCPUs (AMD EPYC).", "r²SCAN single point with band energies, 2 runs (8 atoms, 288 k-points): 12 s (bands at 238 k-points) and 14 s (bands at 320 k-points) on 16 vCPUs (AMD EPYC).", "BoltzTraP2, band interpolation and Boltzmann transport, 2 runs (8 atoms, 7 bands): 3 s (238 irreducible k-points) and 4 s (120 irreducible k-points) on 4 vCPUs (AMD EPYC).", "Together these used 9.3 vCPU-minutes."]}}